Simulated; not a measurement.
{"material": "amorphous Ti₀.₆Ga₀.₄O₁.₁N₀.₄₇ on GaN", "family": "amorphous insulators on GaN and silicon carbide", "design": {"channel": "GaN", "host": "Ti", "guest": "Ga", "share": 0.4, "nitrogen": 0.3}, "what": "one cell of amorphous Ti₀.₆Ga₀.₄O₁.₁N₀.₄₇", "formula": "Ga18Ti27N22O48", "method": "Quenched from the melt with the learned potential PET-MAD, which also gave the vibrations, and relaxed with its cell in r²SCAN (our DFT code). The gap with vibrations is from one snapshot, so its difference from the gap at rest is noisy. A gap is at Γ. It passes over one filled level for every 20 anions, and up to as many empty ones that are spread over fewer than ten atoms. The optical permittivity is from r²SCAN in VASP.", "check_against_measurements": {"summary": "Barriers for holes were compared with 18 photoemission values from three groups, mostly of simple oxides on GaN. A change of insulator within one group's values was 0.63 eV off, against 1.03 eV for predicting no change, but among the metal oxides alone it was hardly better than predicting no change. Barriers for electrons failed the same check (1.6 eV off, no better than no change), and oxynitrides, the interface's own dipole and the other properties are unchecked.", "properties": {"barrier for holes": {"bar": "missed, with an error in a change of 0.63 eV, where 0.5 was allowed and predicting no change gives 1.03", "least_change_taken_as_resolved": "0.65 eV"}}, "failed": {"barrier for electrons": "an error in a change of 1.63 eV, against a bar of 0.50 and 1.60 for predicting no change"}}, "known_limit": "Against 12 measured cases on GaN and SiC, ten of this method's conduction edges were within about 0.8 eV, as often high as low. MgO's was about 3 eV too low, and that of an oxide of Al and Ti 1.5 eV too high. So a change in the barrier for electrons between insulators was no better than predicting none.", "caveats": ["By our own rule, a cell is partly crystallised if its cations' strongest Bragg peak is over half a perfect crystal's. Glassy ones have 0.15 to 0.4 of it, and some lie between.", "The hybrid's gaps of these glasses can miss those of real films by about 2 eV either way. Silica's is 9.9 eV against a measured 8.9 (Afanas'ev and Stesmans, 2000), and MgO's barriers on GaN are 2.3 eV for holes and 0.1 for electrons, against a measured 1.2 and 2.8 (Supardan and colleagues, 2019)."], "quench_ps": 13.8, "partly_crystallised": false, "density_g_cm3": 4.094, "optical_permittivity_zz": 5.085, "gap_ev": {"r2scan": 2.657, "hse06": 3.639, "dielectric_dependent_pbe0": 3.945, "dielectric_dependent_pbe0_with_vibrations": 3.825}, "cations": {"Ga": {"anions_around": 4.056, "median_bond_angstrom": 1.912}, "Ti": {"anions_around": 5.185, "median_bond_angstrom": 1.946}}, "largest_force_left_ev_angstrom": 0.125, "structure_from_learned_potential": {"lattice_angstrom": [[11.374, 0.0, 0.0], [0.0, 11.374, 0.0], [0.0, 0.0, 11.374]], "sites_fractional": [["Ti", 0.858, 0.0496, 0.3335], ["Ga", 0.9886, 0.6446, 0.61], ["Ga", 0.633, 0.0021, 0.5448], ["Ga", 0.7989, 0.7994, 0.671], ["Ti", 0.6178, 0.4318, 0.8227], ["O", 0.4704, 0.9919, 0.5442], ["O", 0.4703, 0.1161, 0.3173], ["N", 0.0717, 0.7762, 0.6732], ["Ti", 0.3011, 0.7699, 0.1411], ["O", 0.8297, 0.677, 0.0879], ["O", 0.2767, 0.2044, 0.1936], ["N", 0.5557, 0.2789, 0.8318], ["Ga", 0.3529, 0.5417, 0.7197], ["O", 0.1391, 0.0525, 0.6037], ["O", 0.1161, 0.3418, 0.09], ["O", 0.4322, 0.4359, 0.6135], ["O", 0.3767, 0.6685, 0.0201], ["O", 0.5582, 0.2171, 0.5581], ["O", 0.9779, 0.4461, 0.3673], ["Ga", 0.7581, 0.0678, 0.0426], ["O", 0.3075, 0.8624, 0.6309], ["Ti", 0.3728, 0.9705, 0.3203], ["Ga", 0.5076, 0.3993, 0.2359], ["Ga", 0.2958, 0.2789, 0.7749], ["O", 0.2263, 0.4643, 0.473], ["O", 0.6259, 0.6913, 0.0071], ["Ti", 0.102, 0.902, 0.3031], ["N", 0.6532, 0.459, 0.9966], ["O", 0.7922, 0.3819, 0.5119], ["Ga", 0.5737, 0.8732, 0.7708], ["O", 0.1658, 0.7256, 0.0399], ["Ti", 0.4956, 0.6959, 0.2865], ["Ti", 0.7656, 0.7934, 0.9697], ["O", 0.327, 0.6701, 0.2542], ["O", 0.85, 0.8881, 0.3619], ["N", 0.449, 0.3473, 0.0855], ["N", 0.8238, 0.6578, 0.5911], ["Ti", 0.6887, 0.5897, 0.1052], ["N", 0.2467, 0.9122, 0.2266], ["Ti", 0.4564, 0.5275, 0.0165], ["O", 0.0212, 0.559, 0.1627], ["Ti", 0.2154, 0.599, 0.9467], ["N", 0.938, 0.8203, 0.9553], ["Ti", 0.8707, 0.2111, 0.5379], ["Ti", 0.5681, 0.2159, 0.4023], ["N", 0.6344, 0.0241, 0.7165], ["O", 0.4985, 0.6208, 0.4328], ["O", 0.867, 0.2321, 0.3574], ["N", 0.6815, 0.9264, 0.0124], ["Ti", 0.3182, 0.0243, 0.5866], ["Ti", 0.9961, 0.7183, 0.076], ["O", 0.4242, 0.833, 0.3917], ["O", 0.8434, 0.6347, 0.349], ["N", 0.2419, 0.4264, 0.7632], ["O", 0.0152, 0.2639, 0.5525], ["O", 0.7006, 0.8528, 0.5412], ["Ti", 0.8207, 0.3811, 0.3468], ["Ti", 0.5195, 0.222, 0.9957], ["O", 0.293, 0.4732, 0.0125], ["O", 0.6459, 0.7613, 0.301], ["N", 0.4272, 0.3483, 0.3726], ["O", 0.6999, 0.0937, 0.4252], ["O", 0.4436, 0.8784, 0.8684], ["N", 0.1939, 0.9391, 0.8614], ["N", 0.2782, 0.0646, 0.4229], ["Ti", 0.8781, 0.2713, 0.839], ["O", 0.8006, 0.4481, 0.1929], ["O", 0.8362, 0.0573, 0.1833], ["Ga", 0.1085, 0.1277, 0.4577], ["Ti", 0.3111, 0.2235, 0.3395], ["Ga", 0.079, 0.4449, 0.7782], ["N", 0.9043, 0.9262, 0.7174], ["O", 0.2635, 0.2164, 0.928], ["N", 0.6643, 0.2016, 0.0681], ["O", 0.4556, 0.8427, 0.1559], ["O", 0.652, 0.3275, 0.3067], ["O", 0.8802, 0.3322, 0.0004], ["Ga", 0.2759, 0.3105, 0.0684], ["Ti", 0.7954, 0.4926, 0.6379], ["Ga", 0.0239, 0.9342, 0.5962], ["Ti", 0.7398, 0.3448, 0.0792], ["O", 0.645, 0.5071, 0.6787], ["N", 0.4396, 0.0719, 0.9974], ["O", 0.7985, 0.4096, 0.7903], ["Ti", 0.9966, 0.6249, 0.315], ["O", 0.9179, 0.0594, 0.512], ["N", 0.0239, 0.7743, 0.2313], ["N", 0.0006, 0.4823, 0.6372], ["O", 0.0739, 0.6408, 0.4591], ["O", 0.4747, 0.5218, 0.8489], ["O", 0.5211, 0.7581, 0.6712], ["N", 0.3594, 0.1311, 0.7245], ["Ga", 0.2987, 0.8275, 0.7981], ["Ga", 0.188, 0.7411, 0.5551], ["Ga", 0.5314, 0.1654, 0.713], ["Ti", 0.0081, 0.4387, 0.0522], ["N", 0.5388, 0.5593, 0.1897], ["O", 0.2734, 0.6683, 0.8093], ["O", 0.0326, 0.0513, 0.3254], ["O", 0.8205, 0.1943, 0.6924], ["N", 0.3217, 0.6418, 0.5743], ["N", 0.0606, 0.5335, 0.9249], ["O", 0.1193, 0.8651, 0.46], ["Ga", 0.516, 0.9266, 0.0274], ["Ga", 0.7961, 0.0431, 0.7627], ["O", 0.7126, 0.7909, 0.8088], ["O", 0.1659, 0.2706, 0.4045], ["Ga", 0.0364, 0.8663, 0.8287], ["Ti", 0.0812, 0.4122, 0.4899], ["Ti", 0.3864, 0.4891, 0.4793], ["Ti", 0.311, 0.0619, 0.891], ["Ti", 0.7628, 0.7661, 0.4064], ["Ti", 0.4376, 0.7509, 0.5418], ["O", 0.0251, 0.291, 0.8144], ["O", 0.8393, 0.1146, 0.9043]]}, "structure_after_r2scan": {"lattice_angstrom": [[11.581, -0.016, -0.535], [-0.016, 11.037, -0.016], [-0.535, -0.016, 11.523]], "sites_fractional": [["Ti", 0.8949, 0.0541, 0.2988], ["Ga", 0.9764, 0.6298, 0.6015], ["Ga", 0.6221, 0.9907, 0.5513], ["Ga", 0.8009, 0.7851, 0.6863], ["Ti", 0.5889, 0.4448, 0.8209], ["O", 0.4554, 0.9713, 0.5307], ["O", 0.4881, 0.101, 0.3276], ["N", 0.0598, 0.7702, 0.5927], ["Ti", 0.3158, 0.7879, 0.1309], ["O", 0.8313, 0.6861, 0.1063], ["O", 0.2822, 0.2343, 0.2149], ["N", 0.5182, 0.2846, 0.8321], ["Ga", 0.332, 0.5555, 0.7236], ["O", 0.138, 0.033, 0.5956], ["O", 0.1166, 0.3302, 0.0744], ["O", 0.4123, 0.4069, 0.6419], ["O", 0.3706, 0.6768, 0.0078], ["O", 0.53, 0.2133, 0.573], ["O", 0.9422, 0.4546, 0.365], ["Ga", 0.7676, 0.0803, 0.0394], ["O", 0.3218, 0.8657, 0.6545], ["Ti", 0.3828, 0.9866, 0.3543], ["Ga", 0.4998, 0.3942, 0.2403], ["Ga", 0.3483, 0.304, 0.7643], ["O", 0.2425, 0.4115, 0.4677], ["O", 0.6249, 0.7061, 0.0192], ["Ti", 0.1484, 0.888, 0.3081], ["N", 0.6386, 0.472, 0.9854], ["O", 0.7795, 0.3726, 0.5107], ["Ga", 0.5733, 0.8602, 0.7734], ["O", 0.1637, 0.7284, 0.041], ["Ti", 0.4916, 0.6843, 0.2979], ["Ti", 0.768, 0.7976, 0.9837], ["O", 0.3325, 0.6811, 0.244], ["O", 0.798, 0.9244, 0.3045], ["N", 0.448, 0.3394, 0.0875], ["N", 0.829, 0.6272, 0.648], ["Ti", 0.681, 0.617, 0.1361], ["N", 0.2676, 0.9316, 0.2246], ["Ti", 0.4513, 0.5324, 0.0217], ["O", 0.012, 0.5527, 0.1548], ["Ti", 0.2108, 0.5999, 0.9439], ["N", 0.9361, 0.8333, 0.9748], ["Ti", 0.858, 0.1804, 0.5303], ["Ti", 0.5575, 0.2196, 0.4242], ["N", 0.6315, 0.0146, 0.7201], ["O", 0.4845, 0.6116, 0.4365], ["O", 0.8517, 0.213, 0.3501], ["N", 0.6882, 0.9353, 0.0172], ["Ti", 0.3048, 0.0247, 0.5977], ["Ti", 0.0076, 0.7208, 0.0845], ["O", 0.4724, 0.8339, 0.3789], ["O", 0.8825, 0.6938, 0.3987], ["N", 0.2505, 0.4308, 0.7899], ["O", 0.0073, 0.2485, 0.5375], ["O", 0.7233, 0.8533, 0.5362], ["Ti", 0.7962, 0.3682, 0.3498], ["Ti", 0.5203, 0.2256, 0.9986], ["O", 0.2907, 0.481, 0.0332], ["O", 0.6616, 0.7125, 0.2845], ["N", 0.4348, 0.3554, 0.3827], ["O", 0.6934, 0.114, 0.4737], ["O", 0.4565, 0.8585, 0.8689], ["N", 0.1924, 0.9422, 0.8718], ["N", 0.2823, 0.1043, 0.4408], ["Ti", 0.8707, 0.2714, 0.8358], ["O", 0.7677, 0.4587, 0.2039], ["O", 0.891, 0.0796, 0.151], ["Ga", 0.1085, 0.1343, 0.4618], ["Ti", 0.2789, 0.2647, 0.3614], ["Ga", 0.0913, 0.4339, 0.7695], ["N", 0.9138, 0.9169, 0.7327], ["O", 0.2622, 0.2208, 0.9303], ["N", 0.6749, 0.2152, 0.0633], ["O", 0.4656, 0.8425, 0.1425], ["O", 0.6389, 0.3228, 0.3182], ["O", 0.8747, 0.3499, 0.9915], ["Ga", 0.2765, 0.3112, 0.0707], ["Ti", 0.7543, 0.478, 0.6417], ["Ga", 0.0106, 0.9287, 0.6049], ["Ti", 0.74, 0.3689, 0.0662], ["O", 0.6135, 0.5134, 0.67], ["N", 0.4459, 0.0714, 0.9888], ["O", 0.7651, 0.3924, 0.7831], ["Ti", 0.9928, 0.6189, 0.3084], ["O", 0.9107, 0.0302, 0.5054], ["N", 0.0415, 0.7732, 0.2382], ["N", 0.0455, 0.4788, 0.6138], ["O", 0.1125, 0.5966, 0.4126], ["O", 0.4632, 0.5413, 0.845], ["O", 0.5385, 0.7668, 0.6425], ["N", 0.3552, 0.1267, 0.7276], ["Ga", 0.2981, 0.8317, 0.8089], ["Ga", 0.1874, 0.7125, 0.5265], ["Ga", 0.5267, 0.1535, 0.7218], ["Ti", 0.0154, 0.437, 0.035], ["N", 0.5267, 0.5555, 0.1817], ["O", 0.2449, 0.6764, 0.8043], ["O", 0.0515, 0.0212, 0.3434], ["O", 0.829, 0.1804, 0.6866], ["N", 0.3259, 0.6329, 0.575], ["N", 0.0595, 0.5332, 0.9122], ["O", 0.2466, 0.8401, 0.4369], ["Ga", 0.5251, 0.9226, 0.0213], ["Ga", 0.7966, 0.0336, 0.7623], ["O", 0.7172, 0.7885, 0.8173], ["O", 0.1126, 0.272, 0.3659], ["Ga", 0.032, 0.8984, 0.8704], ["Ti", 0.074, 0.4094, 0.4697], ["Ti", 0.3893, 0.4738, 0.5017], ["Ti", 0.3052, 0.0763, 0.8906], ["Ti", 0.7632, 0.7962, 0.387], ["Ti", 0.4259, 0.7725, 0.5328], ["O", 0.0128, 0.296, 0.8132], ["O", 0.8378, 0.1162, 0.9008]]}, "run_times": ["r²SCAN and HSE06 on the channel's crystal in our DFT code (4 atoms): 11 s on 16 vCPUs (Intel Xeon).", "melt, quench and vibrations of the glass with PET-MAD, 6 runs (115 atoms): 1,394 to 2,117 s each on 4 vCPUs (AMD EPYC, Intel Xeon).", "r²SCAN relaxation of the glass in our DFT code, 6 runs (115 atoms): 445 to 1,252 s each on 16 vCPUs (AMD EPYC, Intel Xeon).", "levels of the glass in our DFT code, once with HSE06 and twice with dielectric-dependent PBE0, 6 runs (115 atoms): 505 to 1,079 s each on 16 vCPUs (AMD EPYC, Intel Xeon).", "melt and quench of the insulator on the channel with PET-MAD, 10 runs (299 atoms): 1,449 to 1,948 s each on 16 vCPUs (AMD EPYC).", "r²SCAN relaxation of the stack in our DFT code, 10 runs (389 atoms): 359 to 1,301 s each on 16 vCPUs (AMD EPYC, Intel Xeon)."]}